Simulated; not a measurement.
{"formula": "BaLa3Ni2O8", "space_group": "Amm2", "property": "infrared spectrum", "method": {"name": "r²SCAN+U (U = 2.4 eV on Ni), from the harmonic vibrations at Γ and the Born charges, with those charges from Berry phases, and with the electronic permittivity in PBEsol+U (U = 6.2 eV on Ni)", "program": "dft", "known_error": "In our tests of r²SCAN on 200 measured infrared and Raman lines of 41 crystals, half of the frequencies were within 1.6% and nine in ten within 7%, soft ones worst, but no intensity was compared with a measurement; none of those tests was on a magnet."}, "notes": ["By symmetry, the optical modes are 3A2, seen in Raman spectra alone; and 12A1 + 12B1 + 12B2, seen in both Raman and infrared spectra.", "Only a few kinds of bond are examined in naming a mode's motion, so it may also stretch others.", "The lines are at their harmonic, transverse frequencies, and a negative one is imaginary. Stability away from Γ wasn't calculated. Intensities are areas, averaged over directions and for a mole of the formula as it's written. A relative one has the largest as 100, and is null where symmetry forbids the line. Brackets give the direction of the field that is absorbed. Only the main shares of the kinetic energy are given.", "The remaining notes are on the crystal's structure and ground state.", "In our tests on oxides of divalent Mn or Ni, the gap in r²SCAN with a U was mostly too narrow, by up to 1.8 eV.", "r²SCAN+U can choose the wrong magnetic order, or give one to a crystal that really has none."], "caution": "Some of these results are doubtful; see the notes after them.", "values": {"infrared_active_lines": 36, "strongest_line_cm-1": null, "as_calculated_for_the_unstable_structure": {"strongest_line_cm-1": 235, "its_intensity_km_per_mol": 3603, "total_intensity_km_per_mol": 11221, "highest_polar_longitudinal_frequency_cm-1": 655, "lines": [{"frequency_cm-1": -78, "symmetry": "B1 (∥ a)", "relative_intensity": 8, "raman_active": true, "kinetic_energy": "O 75%, La 25%"}, {"frequency_cm-1": 35, "symmetry": "B2 (∥ b)", "relative_intensity": 13, "raman_active": true, "kinetic_energy": "La 55%, O 43%"}, {"frequency_cm-1": 66, "symmetry": "B1 (∥ a)", "relative_intensity": 0, "raman_active": true, "kinetic_energy": "La 82%"}, {"frequency_cm-1": 75, "symmetry": "B2 (∥ b)", "relative_intensity": 1, "raman_active": true, "kinetic_energy": "La 66%, O 31%"}, {"frequency_cm-1": 98, "symmetry": "B2 (∥ b)", "relative_intensity": 17, "raman_active": true, "kinetic_energy": "La 56%, O 30%"}, {"frequency_cm-1": 106, "symmetry": "B1 (∥ a)", "relative_intensity": 22, "raman_active": true, "kinetic_energy": "La 53%, O 35%"}, {"frequency_cm-1": 124, "symmetry": "A1 (∥ c)", "relative_intensity": 0, "raman_active": true, "kinetic_energy": "La 71%, Ba 26%"}, {"frequency_cm-1": 133, "symmetry": "B1 (∥ a)", "relative_intensity": 1, "raman_active": true, "kinetic_energy": "Ba 60%, La 27%"}, {"frequency_cm-1": 138, "symmetry": "B2 (∥ b)", "relative_intensity": 5, "raman_active": true, "kinetic_energy": "Ba 63%, O 19%"}, {"frequency_cm-1": 146, "symmetry": "A1 (∥ c)", "relative_intensity": 0, "raman_active": true, "kinetic_energy": "La 52%, Ni 37%"}, {"frequency_cm-1": 159, "symmetry": "B1 (∥ a)", "relative_intensity": 9, "raman_active": true, "kinetic_energy": "O 39%, La 36%"}, {"frequency_cm-1": 162, "symmetry": "A1 (∥ c)", "relative_intensity": 2, "raman_active": true, "kinetic_energy": "Ni 44%, Ba 29%, La 25%"}, {"frequency_cm-1": 163, "symmetry": "A2", "relative_intensity": null, "raman_active": true, "kinetic_energy": "O 100%"}, {"frequency_cm-1": 181, "symmetry": "B2 (∥ b)", "relative_intensity": 3, "raman_active": true, "kinetic_energy": "O 55%, Ni 22%, La 20%"}, {"frequency_cm-1": 200, "symmetry": "A1 (∥ c)", "relative_intensity": 5, "raman_active": true, "kinetic_energy": "Ni 67%"}, {"frequency_cm-1": 203, "symmetry": "B2 (∥ b)", "relative_intensity": 0, "raman_active": true, "kinetic_energy": "O 66%, La 20%"}, {"frequency_cm-1": 217, "symmetry": "A1 (∥ c)", "relative_intensity": 0, "raman_active": true, "kinetic_energy": "La 74%, Ni 20%"}, {"frequency_cm-1": 230, "symmetry": "B1 (∥ a)", "relative_intensity": 1, "raman_active": true, "kinetic_energy": "O 72%, Ni 21%"}, {"frequency_cm-1": 235, "symmetry": "A1 (∥ c)", "relative_intensity": 100, "raman_active": true, "kinetic_energy": "O 83%"}, {"frequency_cm-1": 240, "symmetry": "B2 (∥ b)", "relative_intensity": 0, "raman_active": true, "kinetic_energy": "O 76%"}, {"frequency_cm-1": 243, "symmetry": "B1 (∥ a)", "relative_intensity": 4, "raman_active": true, "kinetic_energy": "O 76%"}, {"frequency_cm-1": 284, "symmetry": "B1 (∥ a)", "relative_intensity": 3, "raman_active": true, "kinetic_energy": "O 73%, Ni 25%"}, {"frequency_cm-1": 286, "symmetry": "B2 (∥ b)", "relative_intensity": 4, "raman_active": true, "kinetic_energy": "O 88%"}, {"frequency_cm-1": 293, "symmetry": "A2", "relative_intensity": null, "raman_active": true, "kinetic_energy": "O 100%"}, {"frequency_cm-1": 308, "symmetry": "B1 (∥ a)", "relative_intensity": 0, "raman_active": true, "kinetic_energy": "O 97%"}, {"frequency_cm-1": 324, "symmetry": "B2 (∥ b)", "relative_intensity": 9, "raman_active": true, "kinetic_energy": "O 73%, Ni 23%"}, {"frequency_cm-1": 335, "symmetry": "B2 (∥ b)", "relative_intensity": 13, "raman_active": true, "kinetic_energy": "O 64%, Ni 34%"}, {"frequency_cm-1": 337, "symmetry": "A1 (∥ c)", "relative_intensity": 3, "raman_active": true, "kinetic_energy": "O 96%", "motion": "stretches Ni–O"}, {"frequency_cm-1": 354, "symmetry": "B1 (∥ a)", "relative_intensity": 12, "raman_active": true, "kinetic_energy": "O 56%, Ni 42%"}, {"frequency_cm-1": 376, "symmetry": "A1 (∥ c)", "relative_intensity": 3, "raman_active": true, "kinetic_energy": "O 98%"}, {"frequency_cm-1": 383, "symmetry": "B1 (∥ a)", "relative_intensity": 7, "raman_active": true, "kinetic_energy": "O 54%, Ni 44%"}, {"frequency_cm-1": 398, "symmetry": "B2 (∥ b)", "relative_intensity": 9, "raman_active": true, "kinetic_energy": "O 55%, Ni 44%"}, {"frequency_cm-1": 447, "symmetry": "A1 (∥ c)", "relative_intensity": 0, "raman_active": true, "kinetic_energy": "O 96%", "motion": "stretches Ni–O"}, {"frequency_cm-1": 470, "symmetry": "A1 (∥ c)", "relative_intensity": 2, "raman_active": true, "kinetic_energy": "O 99%"}, {"frequency_cm-1": 482, "symmetry": "A1 (∥ c)", "relative_intensity": 4, "raman_active": true, "kinetic_energy": "O 99%"}, {"frequency_cm-1": 534, "symmetry": "A2", "relative_intensity": null, "raman_active": true, "kinetic_energy": "O 100%", "motion": "stretches Ni–O"}, {"frequency_cm-1": 557, "symmetry": "A1 (∥ c)", "relative_intensity": 0, "raman_active": true, "kinetic_energy": "O 100%", "motion": "stretches Ni–O"}, {"frequency_cm-1": 633, "symmetry": "B2 (∥ b)", "relative_intensity": 27, "raman_active": true, "kinetic_energy": "O 83%, Ni 17%", "motion": "stretches Ni–O"}, {"frequency_cm-1": 639, "symmetry": "B1 (∥ a)", "relative_intensity": 19, "raman_active": true, "kinetic_energy": "O 83%, Ni 17%", "motion": "stretches Ni–O"}]}}, "structure": {"cell": {"a": 5.473, "b": 5.439, "c": 12.837}, "sites": [["Ba", "2a", 0, 0, 0], ["La", "2a", 0, 0, 0.2805], ["La", "2b", 0.5, 0, 0.5072], ["La", "2b", 0.5, 0, 0.7838], ["Ni", "2a", 0, 0, 0.642], ["Ni", "2b", 0.5, 0, 0.1405], ["O", "2a", 0, 0, 0.4686], ["O", "2a", 0, 0, 0.8014], ["O", "2b", 0.5, 0, 0.3254], ["O", "2b", 0.5, 0, 0.9695], ["O", "8f", 0.2623, 0.2497, 0.6501]], "relaxed_in": "r²SCAN+U (U = 2.4 eV on Ni)", "starting_structure": "a calculated one from the Alexandria database"}, "ground_state": {"method": "r²SCAN+U", "program": "dft", "energy_above_hull_meV_per_atom": 15, "magnetic_order": "ferromagnetic", "kind_of_order_is_decided_in_this_method": false}, "notes_on_the_results": {"notes": ["HSE06 gave no electronic permittivity. The response to a field didn't converge with the k-points of our usual mesh, and no finer one was run. So PBEsol stood in for HSE06, with a U of 6.2 eV on Ni. In our tests PBEsol+U's value was 8 to 34% above HSE06's in seven magnets, and 81% in one with a narrow gap, so it doesn't compare well with another crystal's in HSE06.", "No line or strength counts as a value, since the structure is unstable.", "The Born charges, as means over directions and each element's atoms, are 2.73 for Ba, 4.19 for La, 2.26 for Ni and −2.48 for O. A line's dipole needn't follow from the mean Born charges, since their principal values run from 3.32 to 4.98 for La and from −3.55 to −1.81 for O.", "An imaginary frequency means that in r²SCAN+U the crystal would distort along that vibration. Moving the atoms along the vibration at 78i cm⁻¹ would lower the space group to Cm.", "The remaining notes are on the crystal's structure and ground state.", "The magnetic order is undecided, since the lowest states are too close to rank with confidence."]}, "run_times": {"this_property": ["r²SCAN+U finite-difference Γ-point phonons with their ground state (14 atoms, 200 k-points, spin-polarised): 19 min on 16 vCPUs (Intel Xeon).", "r²SCAN+U single point with Berry-phase polarisation, 37 runs (14 atoms, 7×7×7 k-mesh, spin-polarised): 22 s to 2.9 min each on 16 vCPUs, summing to 32 min.", "HSE06 single point (14 atoms, 48 k-points, spin-polarised): 2.7 min on 16 vCPUs (AMD EPYC).", "HSE06 DFPT permittivity and Born charges with their ground state (14 atoms, 48 k-points, spin-polarised): 51 min on 32 vCPUs (Intel Xeon).", "PBEsol+U single point, 4 runs (14 atoms, spin-polarised): from 15 s (36 k-points, light settings) to 54 s (200 k-points) on 4 vCPUs (Intel Xeon), summing to 1.9 min.", "PBEsol+U search for the lowest filling of the orbitals (14 atoms, 3×3×3 k-mesh, spin-polarised, light settings): 95 s on 4 vCPUs (Intel Xeon).", "PBEsol+U single point with band energies, 2 runs (14 atoms, 200 k-points, spin-polarised): 22 s (bands at 40 k-points) and 42 s (bands at 134 k-points) on 16 vCPUs (Intel Xeon).", "PBEsol+U DFPT permittivity and Born charges with their ground state (14 atoms, 200 k-points, 540-point k-mesh for the density and further k-points of its own for the field's response, spin-polarised): 3.4 min on 32 vCPUs (Intel Xeon).", "Together these used 43 vCPU-hours."]}}